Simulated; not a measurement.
{"formula": "NbS2Cl2", "space_group": "C2/m", "property": "refractive index and optical absorption", "method": {"name": "r²SCAN+rVV10 by independent particles, moved to HSE06's gap, without excitons, local fields, phonons or spin–orbit coupling", "program": "dft", "known_error": "In our tests on 54 crystals with direct gaps over 1.2 eV, it missed the refractive index measured below the gap by 3% on average, while Abbe numbers were about a quarter too high, and absorption near the edge was often only half the measured."}, "notes": ["Local fields would lower the index and the absorption most for light polarised perpendicular to its layers. In our tests on four layered semiconductors, that index less the one within the layers was 0.2 to 0.6 too high, so a large birefringence may be half the real one, and a small one many times too small or of the wrong sign.", "The onsets share the error of HSE06's gap. We have no test on such crystals, and in our tests on other compounds of early transition metals HSE06 was usually wider than the measured gap, mostly an edge of absorption, by 0.4 to 1.0 eV.", "Coordinates of k are in the reciprocal axes of the conventional cell.", "The remaining notes are on the crystal's structure and ground state.", "The gap in r²SCAN+rVV10 is typically 20 to 30% too narrow, by our tests."], "structure": {"cell": {"a": 6.258, "b": 11.107, "c": 6.666, "beta": 110.84}, "sites": [["Nb", "4g", 0, 0.129, 0], ["S", "4i", 0.1513, 0, 0.326], ["S", "4i", 0.3448, 0, 0.1413], ["Cl", "8j", 0.2235, 0.2075, 0.769]], "relaxed_in": "r²SCAN+rVV10", "starting_structure": "a measured one from the Crystallography Open Database"}, "values": {"refractive_index_at_long_wavelengths": 2.43, "electronic_permittivity": 5.9, "refractive_index_at_589_nm": 2.58, "refractive_index_at_589_nm_by_polarisation": {"perpendicular to the ab plane": 2.42, "along a": 2.55, "along b": 2.75}, "birefringence_at_long_wavelengths": 0.226, "birefringence_at_589_nm": 0.331, "abbe_number": null, "onset_of_direct_absorption_at_1_per_μm_eV": 2.88, "onset_above_band_gap_eV": 0.48, "onset_of_direct_absorption_at_10_per_μm_eV": 3.67, "direct_absorption_at_589_nm_per_μm": 0, "efficiency_of_an_ideal_solar_cell_0.5_μm_thick_by_direct_absorption_percent": 8.1}, "ground_state": {"method": "r²SCAN+rVV10", "program": "dft", "energy_above_hull_meV_per_atom": 0, "magnetic_order": "none"}, "notes_on_the_results": {"notes": ["Every transition is moved up by 0.76 eV, which makes the least direct gap 2.40 eV, as in HSE06. That is also its band gap.", "The transition across r²SCAN+rVV10's least direct gap, at the zone-boundary point k = (0, 1, 0.5), is forbidden or nearly so: its Kane energy 2|p|²/m is under 0.01 eV. The first transition at that point whose mean Kane energy is 1 eV or more lies 2.11 eV higher.", "Direct absorption that is under 1 per μm, but can still matter in a thick piece, begins at the least direct gap of 2.40 eV.", "Some polarisation reaches 1 per μm at 2.49 eV, and at 3.22 eV all of them do, a spread of 0.74 eV. The first polarisation lies at 9° from a and the last nearly perpendicular to the ab plane, 76° apart. In between, the strongest absorption falls back to 1.3 per μm, at 2.70 eV.", "Up to 9 eV, the mean ε₂, smoothed, has peaks of 7.3 at 3.9 eV, 7.7 at 5.2 eV, 7.9 at 5.6 eV and 7.5 at 6.4 eV.", "The mean index rises by 0.1436 from 656 to 486 nm, for an Abbe number of 11.0, which doesn't count, since the crystal absorbs at or near those wavelengths.", "Sunlight (AM1.5G) offers 7.5 mA/cm² above the band gap of 2.40 eV, of which a film 500 nm thick on a mirror, with no reflection at its front, absorbs 4.2. With only the radiative loss of a perfect absorber with that gap, a film's efficiency would be 8.1%."]}, "run_times": {"this_property": ["HSE06 single point with band energies (10 atoms, 45 k-points, bands at 5 k-points): 14 s on 16 vCPUs (AMD EPYC).", "r²SCAN+rVV10 single point with independent-particle optics, 2 runs (10 atoms, 100 k-points): 33 s (1 k-point for the optics, 27 empty bands) and 7.7 min (52 empty bands) on 4 vCPUs (AMD EPYC).", "Together these used 37 vCPU-minutes."]}}